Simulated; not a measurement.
{"formula": "In2GaAlSe6", "space_group": "C2/c", "property": "electric field gradients and quadrupole couplings", "method": {"name": "r²SCAN+rVV10", "program": "dft", "known_error": "In our tests on 74 crystals, 83 quadrupole couplings of various elements lay typically 10% from the measured ones, and within 25% four times in five, though small ones can be far off."}, "notes": ["The gradients are for atoms at rest. Vzz is the tensor's principal value of largest size. A coupling is the size of eQVzz/h, for the isotope's tabulated quadrupole moment Q (Stone, IAEA, INDC(NDS)-0833, 2021). A site's number counts its element's sites in the structure's order.", "Spin–orbit coupling is left out, which can move the gradients at and beside In. In our tests it moved some heavy elements' by next to nothing, and Bi's in Bi₂Se₃ by over half."], "caution": "Some of these results are doubtful; see the notes after them.", "values": {"sites": {"In": {"Vzz_1e21_V_per_m2": 9.64, "asymmetry": 0.15, "isotope": "115In", "quadrupole_coupling_size_MHz": 180, "highest_NQR_line_MHz": 29.9}, "Ga": {"Vzz_1e21_V_per_m2": -2.03, "asymmetry": 0.39, "isotope": "69Ga", "quadrupole_coupling_size_MHz": 8.38, "highest_NQR_line_MHz": 4.29}, "Al": {"Vzz_1e21_V_per_m2": -0.25, "asymmetry": 0.41, "Vzz_axis": "at 46° to its shortest bond (to Se)", "isotope": "27Al", "quadrupole_coupling_size_MHz": 0.878, "highest_NQR_line_MHz": 0.255}, "Se1": {"Vzz_1e21_V_per_m2": -15.7, "asymmetry": 0.93}, "Se2": {"Vzz_1e21_V_per_m2": -9.2, "asymmetry": 0.39}, "Se3": {"Vzz_1e21_V_per_m2": -15.9, "asymmetry": 0.78}}}, "structure": {"cell": {"a": 11.986, "b": 16.349, "c": 6.067, "beta": 119.88}, "sites": [["In", "8f", 0.1252, 0.0845, 0.0774], ["Ga", "4e", 0, 0.3214, 0.25], ["Al", "4e", 0, 0.6724, 0.25], ["Se", "8f", 0.113, 0.4143, 0.6071], ["Se", "8f", 0.1325, 0.0794, 0.6367], ["Se", "8f", 0.1386, 0.2523, 0.1305]], "relaxed_in": "r²SCAN+rVV10", "starting_structure": "a calculated one from the Alexandria database"}, "ground_state": {"method": "r²SCAN+rVV10", "program": "dft", "energy_above_hull_meV_per_atom": 51, "magnetic_order": "none"}, "notes_on_the_results": {"notes": ["By Löwdin's projections, Al's p orbital along the axis of Vzz holds 0.52 electrons, and the two across it 0.55 each on average. These counts move charge from anions to cations, so they compare only between sites with like neighbours, and to about 0.03 electron. In our tests an imbalance of under 0.2 electron followed the gradient poorly.", "Where the asymmetry is near 1, Vzz's sign and axis say little.", "The remaining notes are on the crystal's structure and ground state.", "At its size, the gap in r²SCAN+rVV10 is typically 20 to 40% too narrow, by our tests, and can be under half the real one."]}, "run_times": {"this_property": ["r²SCAN+rVV10 single point with electric field gradients (20 atoms, 72 k-points): 19 s on 16 vCPUs (AMD EPYC).", "r²SCAN+rVV10 single point (20 atoms, 72 k-points): 32 s on 16 vCPUs (AMD EPYC).", "Together these used 14 vCPU-minutes."]}}